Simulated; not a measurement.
{"material": "amorphous As₁₅Ge₁₂Se₆₃Te₁₀", "nominal_atomic_percent": {"As": 15.0, "Ge": 12.0, "Se": 63.0, "Te": 10.0}, "how_its_cells_were_made": "A learned potential (a NEP) cooled 6 melts of about 100 atoms (starting temperature 1200 K) at 0.7 K/ps, under 0.3 GPa, and another, PET-MAD, annealed them. VASP, in r²SCAN+rVV10 without spin, then relaxed each glass's atoms and volume at 0 K. The melts were cooled under a load, which was chosen to bring six trial glasses near their measured densities. So fast a quench leaves more disorder than a real glass has, and the composition may really crystallise or unmix.", "cell": "Number 1 of 6. One cell's values scatter about the glass's.", "atoms_in_the_cell": {"As": 14, "Ge": 12, "Se": 62, "Te": 10}, "structure": {"method": "A learned potential's quench, last relaxed in r²SCAN+rVV10 by our DFT code.", "cubic_cell_side_angstrom": 14.506, "positions_angstrom": {"As": [[10.45, 13.29, 4.71], [0.19, 8.61, 2.34], [2.94, 4.4, 12.86], [6.61, 7.24, 10.67], [0.18, 0.62, 11.13], [6.11, 8.63, 3.21], [14.37, 11.99, 3.43], [9.99, 5.57, 1.04], [6.65, 3.91, 0.46], [7.33, 12.35, 6.54], [6.98, 1.75, 5.23], [6.74, 7.2, 0.14], [6.42, 1.95, 12.09], [12.07, 2.12, 1.23]], "Ge": [[3.88, 0.02, 10.52], [3.67, 11.21, 8.49], [1.2, 6.81, 11.95], [6.39, 13.14, 3.65], [11.83, 8.32, 8.32], [7.46, 10.24, 12.72], [12.3, 11.79, 9.66], [9.63, 3.07, 13.07], [10.41, 11.74, 12.11], [2.83, 7.71, 9.0], [4.42, 8.63, 5.9], [13.26, 5.29, 2.53]], "Se": [[14.12, 3.38, 1.38], [2.18, 8.57, 0.99], [0.78, 1.85, 4.4], [9.93, 11.69, 9.78], [1.77, 14.37, 9.48], [9.68, 5.47, 13.15], [2.39, 7.69, 6.67], [14.37, 2.73, 9.93], [12.18, 0.43, 4.62], [6.72, 9.64, 10.55], [1.47, 12.48, 1.58], [5.09, 12.64, 1.72], [9.19, 13.39, 13.33], [6.1, 4.29, 12.63], [8.76, 3.39, 5.33], [1.04, 6.31, 9.62], [11.96, 11.75, 5.82], [5.21, 1.95, 10.01], [0.63, 6.49, 3.38], [7.8, 11.34, 4.38], [5.26, 13.45, 5.7], [12.03, 4.25, 4.27], [2.64, 9.81, 10.12], [3.99, 9.65, 3.85], [11.2, 7.61, 10.47], [3.21, 4.04, 0.76], [7.65, 0.59, 3.19], [5.45, 9.99, 7.51], [8.63, 2.2, 11.08], [8.34, 2.18, 0.35], [12.76, 11.91, 12.03], [11.19, 9.66, 5.12], [3.48, 6.83, 12.62], [5.23, 3.1, 4.21], [0.55, 4.91, 13.16], [13.12, 13.79, 8.73], [13.43, 10.05, 8.5], [12.1, 3.14, 10.09], [4.84, 2.37, 0.85], [4.94, 6.58, 9.05], [7.21, 12.61, 12.31], [0.61, 9.91, 4.33], [6.02, 9.5, 14.45], [9.11, 14.05, 6.6], [8.78, 7.62, 1.42], [9.91, 8.95, 6.99], [6.37, 7.41, 5.29], [1.72, 1.43, 12.91], [8.02, 6.79, 8.73], [12.95, 6.65, 7.06], [5.13, 12.85, 9.36], [1.77, 13.46, 5.79], [5.19, 6.81, 1.9], [3.19, 13.93, 2.3], [11.55, 13.25, 1.17], [9.98, 5.78, 9.54], [9.71, 9.77, 13.26], [1.72, 11.54, 7.11], [11.76, 2.08, 13.32], [12.07, 6.8, 1.14], [13.46, 0.17, 1.08], [14.33, 8.67, 12.42]], "Te": [[10.95, 6.22, 5.46], [1.54, 10.09, 13.61], [2.94, 3.07, 7.62], [14.15, 0.54, 6.35], [10.94, 1.52, 8.36], [12.74, 10.99, 1.56], [4.98, 4.41, 6.36], [0.89, 3.84, 6.0], [8.72, 3.16, 7.88], [3.45, 14.08, 13.03]]}}, "density": {"method": "The volume that VASP's r²SCAN+rVV10 gave after the learned potential's quench.", "known_error": "It was about 4% under the measured density in 32 chalcogenide glasses and films.", "g_per_cm3": 4.4}, "thermal_conductivity": {"method": "Calculated by the harmonic theory of Allen and Feldman, in r²SCAN+rVV10 without spin, by our plane-wave PAW DFT code. That relaxed the cell's atoms again at its volume, to 0.003 eV/Å, and found its force constants by perturbation theory, at 300 eV and Γ. They were interpolated to 4×4×4 wavevectors, with the long-ranged forces of the Born charges. A mode's diffusivity sums its couplings to the others by the heat flux, and we gave that sum's delta function a Gaussian's standard deviation of 0.37 meV, which is four spacings of the lower half of the modes. The modes have Bose–Einstein statistics, and the structure is frozen at every temperature. Anharmonicity, the long free paths of sound waves, any electrons' heat and a film's interfaces are left out.", "known_error": "It usually reads low, and it failed its check on changes. For about 35 chalcogenide glasses and films at room temperature, it gave a median of about 0.75 of the measured value, and 0.6 to 1.15 for eight in ten. Most bulk selenides read about 0.7, as did Ge₂Sb₂Te₅, the best-measured film, while one laboratory's films and two Te-rich glasses mostly read high. It followed the changes among bulk Ge–Ga–Se glasses, but among like tellurides it did worse than assuming none. Other temperatures are unchecked, and many such glasses soften or crystallise below 600 K.", "at_300_k_w_per_m_k": 0.137, "along_x_y_and_z_at_300_k_w_per_m_k": [0.142, 0.138, 0.132], "by_temperature_w_per_m_k": {"100 K": 0.125, "150 K": 0.132, "200 K": 0.135, "250 K": 0.136, "300 K": 0.137, "400 K": 0.138, "500 K": 0.139, "600 K": 0.139}}, "dielectric_response": {"method": "Perturbation theory in r²SCAN+rVV10 by our DFT code, on one shifted k-point, with the ions' part from the harmonic modes at Γ. One soft mode can dominate that part in a cell.", "known_error": "These weren't checked against measurements, and defect levels in a quenched cell's gap can inflate them. In 99 chalcogenide cells the electronic constant was a median 6% above that of a method in VASP, and the static one 9%.", "electronic_dielectric_constant": 7.81, "static_dielectric_constant": 10.4, "mean_born_charges_e": {"As": 1.75, "Ge": 2.51, "Se": -0.99, "Te": 0.67}}, "run_times": ["r²SCAN+rVV10 relaxation, perturbation theory with a field and Allen–Feldman sums in our DFT code (98 atoms): 1,173 s on 16 vCPUs (AMD EPYC)."]}